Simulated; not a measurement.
{"formula": "Li2SrZn2Ge2", "space_group": "R-3m", "property": "electric field gradients and quadrupole couplings", "method": {"name": "r²SCAN", "program": "dft", "known_error": "In our tests on 74 crystals, 83 quadrupole couplings of various elements lay typically 10% from the measured ones, and within 25% four times in five, though small ones can be far off."}, "notes": ["The gradients are for atoms at rest. Vzz is the tensor's principal value of largest size. A coupling is the size of eQVzz/h, for the isotope's tabulated quadrupole moment Q (Stone, IAEA, INDC(NDS)-0833, 2021)."], "caution": "Some of these results are doubtful; see the notes after them.", "values": {"sites": {"Li": {"Vzz_1e21_V_per_m2": -0.02}, "Sr": {"Vzz_1e21_V_per_m2": -0.74, "asymmetry": 0.0, "isotope": "87Sr", "quadrupole_coupling_size_MHz": 5.44, "highest_NQR_line_MHz": 0.907}, "Zn": {"Vzz_1e21_V_per_m2": 9.51, "asymmetry": 0.0, "Vzz_axis": "along c", "isotope": "67Zn", "quadrupole_coupling_size_MHz": 28.0, "highest_NQR_line_MHz": 8.41}, "Ge": {"Vzz_1e21_V_per_m2": -1.59, "asymmetry": 0.0, "isotope": "73Ge", "quadrupole_coupling_size_MHz": 7.55, "highest_NQR_line_MHz": 1.26}}}, "structure": {"cell": {"a": 4.286, "c": 25.588}, "sites": [["Li", "6c", 0, 0, 0.1401], ["Sr", "3a", 0, 0, 0], ["Zn", "6c", 0, 0, 0.4293], ["Ge", "6c", 0, 0, 0.2473]], "relaxed_in": "r²SCAN", "starting_structure": "a calculated one from the Alexandria database"}, "ground_state": {"method": "r²SCAN", "program": "dft", "energy_above_hull_meV_per_atom": 0, "magnetic_order": "none"}, "notes_on_the_results": {"notes": ["At Li, Sr and Ge, a coarser mesh of k-points may change the gradient by up to a quarter, or by 0.04 × 10²¹ V/m² where it is small.", "At Li the asymmetry comes out as 0.00, and 7Li's coupling and highest NQR line as 0.023 and 0.011 MHz. Only Vzz is given as a value, and it shows only that the gradient is near zero, since in a metal so small a one may be mostly the k-mesh's noise."]}, "run_times": {"this_property": ["r²SCAN single point with electric field gradients (7 atoms, 3,200 k-points): 7 s on 16 vCPUs (AMD EPYC).", "r²SCAN single point with electric field gradients (7 atoms, 1,350 k-points): 9 s on 4 vCPUs (AMD EPYC).", "Together these used 2.5 vCPU-minutes."]}}